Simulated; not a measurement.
{"formula": "Ba2Pt3RhO12", "space_group": "R-3m", "property": "magnetic moments under pressure", "method": {"name": "r²SCAN, from cells of slightly less and more volume with the shape and atoms relaxed, at 0 K", "program": "dft", "known_error": "In our tests of r²SCAN on three strongly magnetic metals, the net moment's fall with pressure was within 12% of the measured one in two of them, but three times too small in YFe₂, and in 29 crystals whose d ln m/d ln V was 1 or more, another meta-GGA found no magnetic order in half, and typically differed by a factor of two in the rest."}, "notes": ["The values leave out spin–orbit coupling.", "The remaining notes are on the crystal's structure and ground state.", "Without a U, r²SCAN can turn an insulating oxide or halide with moments into a metal.", "The magnetic orders were compared without spin–orbit coupling, which is strong on Pt and Rh, and can change which is lowest.", "r²SCAN can give a metal moments that are too large, or that the real one lacks, and can choose the wrong order."], "caution": "The crystal's structure or ground state is in some doubt; see the notes after the results.", "values": {"log_moment_slope_with_log_volume": 0.04, "hydrostatic_bulk_modulus_GPa": 133}, "structure": {"cell": {"a": 7.032, "c": 17.333}, "sites": [["Ba", "6c", 0, 0, 0.3707], ["Pt", "9d", 0.5, 0, 0.5], ["Rh", "3a", 0, 0, 0], ["O", "18h", 0.1391, 0.8609, 0.1967], ["O", "18h", 0.1379, 0.8621, 0.9445]], "relaxed_in": "r²SCAN", "starting_structure": "a calculated one from the Alexandria database"}, "ground_state": {"method": "r²SCAN", "program": "dft", "energy_above_hull_meV_per_atom": 65, "magnetic_order": "ferromagnetic"}, "notes_on_the_results": {"notes": ["With 2% less and more volume (steps of 0.02 in ln V), and the shape and atoms relaxed, in the same magnetic order, the pressure changes by +2.78 and −2.55 GPa, which is a bulk modulus of 133 GPa. Each 1% of volume changes a by 0.35% and c by 0.30%.", "The integral of the spin density's size, which is 0.29 μB per atom, changes by −0.08% when squeezed and by +0.09% when stretched, so d ln m/d ln V is 0.04. The net moment doesn't change.", "The remaining notes are on the crystal's structure and ground state.", "The Rh ions lie on a symmetry axis and, by a rough count from the net moment, may have their d level partly filled, and no run started from a Jahn–Teller distortion that alternates from ion to ion. So r²SCAN could have missed a gap that needs such a distortion, or an order of the orbitals or charges.", "Spin–orbit coupling takes the ground state's density of states at the Fermi level from 0.26 to 0.44 per eV per atom."]}, "run_times": {"this_property": ["r²SCAN relaxation in a fixed cell, 5 runs (18 atoms, 7×7×7 k-mesh, spin-polarised): from 24 s (2 steps) to 59 s (4 steps) on 16 vCPUs (Intel Xeon), summing to 3.4 min."]}}